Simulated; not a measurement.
{"formula": "Au3Sb2", "space_group": "C2/c", "property": "relaxed structure and formation energy", "method": {"name": "r²SCAN", "program": "dft", "known_error": "On compounds other than oxides and halides in our tests, it missed measured formation enthalpies by 0.06 eV per atom and volumes by 1.6% on average. Its competing phases and elements may have used any of our builds. Put on one zero, their energies agreed within 0.13 meV per atom in nine of ten, but about one magnetic run in fifty ended in another state."}, "notes": ["A learned potential took the relaxation's first steps, and DFT finished it. No distortion of lower symmetry was looked for, except any that an order of spins or orbitals brings, so the crystal may be unstable against one.", "The values with spin–orbit coupling rest on a further run, with no atom moved. All the others leave it out.", "The hull is built from a list of measured and predicted phases of these elements, in the same method. Most of those were relaxed by a learned potential and then loosely by DFT, which in a few left the potential's cell as it was.", "In our tests the cohesive energies of 22 transition metals missed by 0.4 eV per atom on average, and a compound carries its elements' errors in proportion.", "The states at the Fermi level are averaged over about 0.1 eV.", "A label such as Au1 counts that element's sites, in the structure's order.", "The formation energy is relative to fcc Au and rhombohedral Sb."], "structure": {"cell": {"a": 12.074, "b": 6.629, "c": 8.021, "beta": 131.62}, "sites": [["Au", "4e", 0, 0.0577, 0.25], ["Au", "8f", 0.1282, 0.299, 0.7739], ["Sb", "8f", 0.1286, 0.3094, 0.1612]], "relaxed_in": "r²SCAN", "before_relaxation": {"source": "a calculated one from the Alexandria database", "space_group": "C2/c", "cell": {"a": 12.197, "b": 6.7, "c": 8.036, "beta": 131.03}, "sites": [["Au", "4e", 0, 0.0556, 0.25], ["Au", "8f", 0.1298, 0.3029, 0.7757], ["Sb", "8f", 0.1269, 0.3076, 0.1573]]}}, "values": {"formation_energy_eV_per_atom": 0.011, "energy_above_hull_meV_per_atom": 46, "cohesive_energy_eV_per_atom": 3.06, "band_gap_eV": 0.0, "states_at_fermi_level_per_eV_per_atom": 0.37, "unenhanced_sommerfeld_coefficient_mJ_per_K2_per_mol_of_atoms": 0.88, "density_g_per_cm3": 11.55, "volume_Å3_per_atom": 24.0, "magnetic_order": "none", "formation_energy_with_spin_orbit_eV_per_atom": 0.005, "band_gap_with_spin_orbit_eV": 0.0, "states_at_fermi_level_with_spin_orbit_per_eV_per_atom": 0.37, "dimensions_of_bonding": 3, "is_polar": false, "nearest_neighbours_Å": {"Au–Sb": 2.68}, "neighbours": {"Au1": "2 Sb at 2.68 Å and 2 Au at 2.76 Å", "Au2": "4 Sb (2 at 2.72, 1 at 2.75 and 1 at 3.10 Å) and 3 Au (1 at 2.76, 1 at 2.84 and 1 at 2.86 Å)", "Sb": "5 Au (4 at 2.68 to 2.75 and 1 at 3.10 Å)"}, "shortest_distances_of_other_pairs_Å": {"Sb–Sb": 3.47}, "lowest_mixture_of_other_formulas": [{"formula": "AuSb2", "space_group": "Pa-3", "share_of_atoms": 0.6, "formation_energy_eV_per_atom": -0.059, "structure_is_from": "the Materials Project"}, {"formula": "Au", "share_of_atoms": 0.4}], "energy_above_that_mixture_meV_per_atom": 46}, "notes_on_the_results": {"notes": ["Another structure of this formula, one from Alexandria in space group Ibam, lies 10 meV per atom above the crystal.", "No lower state came from starting with parallel spins."]}, "run_times": {"relaxation_and_ground_state": ["The learned potential PET-MAD, first guess at the structure, which DFT may not use (10 atoms): 8 s on 4 vCPUs (AMD EPYC).", "r²SCAN single point, 2 runs (10 atoms): 13 s (144 k-points, light settings) and 27 s (45 k-points, spin-polarised) on 4 vCPUs (Intel Xeon).", "r²SCAN single point, 3 runs (10 atoms): from 7 s (360 k-points) to 9 s (144 k-points, spin-polarised, light settings) on 16 vCPUs, summing to 25 s.", "r²SCAN relaxation (10 atoms, 160 k-points, 7 steps): 11 s on 16 vCPUs (AMD EPYC).", "r²SCAN single point with band energies (10 atoms, 6×6×6 k-mesh, bands at 271 k-points): 19 s on 16 vCPUs (Intel Xeon).", "r²SCAN single point with density of states (10 atoms, 100 k-points, 800-point k-mesh for the density of states): 11 s on 16 vCPUs (Intel Xeon).", "r²SCAN+SOC single point with density of states (10 atoms, 100 k-points, 800-point k-mesh for the density of states): 89 s on 16 vCPUs (Intel Xeon).", "Together these used 45 vCPU-minutes."]}}